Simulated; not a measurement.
{"formula": "Cs4HfSe4", "space_group": "I-42m", "property": "refractive index and optical absorption", "method": {"name": "r²SCAN+rVV10 by independent particles, moved to HSE06's gap, without excitons, local fields, phonons or spin–orbit coupling", "program": "dft", "known_error": "In our tests on 54 crystals with direct gaps over 1.2 eV, it missed the refractive index measured below the gap by 3% on average, while Abbe numbers were about a quarter too high, and absorption near the edge was often only half the measured."}, "notes": ["The onsets share the error of HSE06's gap. In our tests on 150 semiconductors to which it gave 1 to 4 eV, HSE06 missed the measured gap by 0.3 eV on average, and was up to about 1 eV too narrow in ionic ones.", "Coordinates of k are in the reciprocal axes of the conventional cell.", "The remaining notes are on the crystal's structure and ground state.", "The gap in r²SCAN+rVV10 is typically 20 to 30% too narrow, by our tests."], "caution": "Some of these results are doubtful; see the notes after them.", "values": {"refractive_index_at_long_wavelengths": 1.97, "electronic_permittivity": 3.89, "refractive_index_at_589_nm": 2.06, "refractive_index_at_589_nm_by_polarisation": {"across c": 2.06, "along c": 2.07}, "birefringence_at_long_wavelengths": 0.011, "birefringence_at_589_nm": 0.01, "abbe_number": 15, "onset_of_direct_absorption_at_1_per_μm_eV": 3.71, "onset_above_band_gap_eV": 0.02, "onset_of_direct_absorption_at_10_per_μm_eV": 4.11, "direct_absorption_at_589_nm_per_μm": 0, "efficiency_of_an_ideal_solar_cell_0.5_μm_thick_by_direct_absorption_percent": 0.5}, "structure": {"cell": {"a": 7.24, "c": 14.322}, "sites": [["Cs", "8i", 0.1929, 0.1929, 0.3555], ["Hf", "2a", 0, 0, 0], ["Se", "8i", 0.1986, 0.1986, 0.1029]], "relaxed_in": "r²SCAN+rVV10", "starting_structure": "a calculated one from the Alexandria database"}, "ground_state": {"method": "r²SCAN+rVV10", "program": "dft", "energy_above_hull_meV_per_atom": 29, "magnetic_order": "none"}, "notes_on_the_results": {"notes": ["Every transition is moved up by 0.59 eV, which makes the least direct gap 3.69 eV, as in HSE06. That is also its band gap.", "The transition across r²SCAN+rVV10's least direct gap, at the zone-boundary point k = (0, 0, 1), is allowed: its Kane energy 2|p|²/m is 1.41 eV, as a mean over polarisations (2.1 across c and 0.00 along c). That is summed over the 2 transitions within about 0.03 eV of the lowest.", "Some polarisation reaches 1 per μm at 3.70 eV, and at 4.03 eV all of them do, a spread of 0.33 eV. By axis, it is first reached at 3.70 eV across c and 4.03 eV along c.", "Up to 11 eV, the mean ε₂, smoothed by 0.1 eV, has peaks of 5.9 at 4.7 eV, 4.1 at 6.0 eV, 6.2 at 6.9 eV and 3.3 at 8.1 eV.", "Spin–orbit coupling, which is left out, narrows the least direct gap by 0.07 eV, and may move the onsets by as much.", "The remaining notes are on the crystal's structure and ground state.", "The crystal lies 29 meV per atom above another structure of this formula, one built by analogy with a form of Cs₄SiSe₄, in space group P-43n."]}, "run_times": {"this_property": ["HSE06 single point with band energies (9 atoms, 16 k-points, bands at 2 k-points): 20 s on 16 vCPUs (AMD EPYC).", "r²SCAN+rVV10 single point with independent-particle optics (9 atoms, 75 k-points, 131 bands, k·p interpolation between the k-points): 87 s on 4 vCPUs (Intel Xeon).", "r²SCAN+rVV10 single point with independent-particle optics (9 atoms, 75 k-points, 1 k-point for the optics, 30 empty bands): 51 s on 4 vCPUs (Intel Xeon).", "Together these used 15 vCPU-minutes."]}}